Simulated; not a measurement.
{"property": "how strain changes a point defect's energies", "host": "fcc Cu", "formula": "Cu", "defect": "Y on a site of Cu", "symbol": "Y_Cu", "method": "Plane-wave PAW DFT, in a supercell of 108 sites with 6×6×6 k-points, Methfessel–Paxton smearing of 0.2 eV and the defect's own symmetry, at 0 K and without vibrations, dispersion or spin–orbit coupling. It started on that site and was rattled and relaxed, and no other site was searched. PBEsol relaxed the atoms to 0.005 eV/Å without strain, and to 0.01 at each strain of the series. r²SCAN and RPBE each moved the atoms again, without strain. Each method has its own lattice and elastic constants, and its cutoff's middle is 390 eV in PBEsol, 450 eV in r²SCAN and 390 eV in RPBE. Each relaxed cell was searched for lower electronic states of that symmetry. A strained one starts from the unstrained structure and magnetic order, so another form may come lower under strain. Dipoles come from the stress less the perfect supercell's, averaged over the defect's own symmetry.", "known_error": "On about 4×4×4 k-points the main method (PBEsol, or RPBE in Fe, Co and Ni) missed 63 measured volumes of solutes and vacancies in elemental metals by just over 25% of their mean size on average, with every clear sign right, which narrowly fails a mark that was set beforehand. It was worst in iron and for both vacancies that were checked, whose contractions came out about twice the measured ones. No compound was checked. The series' departures from straight lines depend on the k-mesh, and are unsure.", "definitions": "Strain and stress are positive in tension. The conventional cell's a lies along x and its b in the plane of x and y, and tensors are listed as xx, yy, zz, yz, xz and xy. The elastic dipole is minus the formation energy's slope in the strain, with the atoms' chemical potentials fixed. The relaxation volume is that energy's slope in the pressure, where 1 Å³ is 6.24 meV/GPa. It's the crystal's change of volume at a fixed number of sites. An atom's listed neighbours are only its nearest, and may leave out bonds that are over about a tenth longer. Under biaxial strain the crystal is a film on the named plane with a free face, and under uniaxial stress a bar along the named direction with free sides, both by linear elasticity.", "notes": [], "host_crystal": {"space_group": "Fm-3m", "a_b_c_Å": {"PBEsol": [3.563, 3.563, 3.563], "r²SCAN": [3.576, 3.576, 3.576], "RPBE": [3.673, 3.673, 3.673]}, "volume_per_atom_Å3": {"PBEsol": 11.31, "r²SCAN": 11.43, "RPBE": 12.39}, "bulk_modulus_GPa": {"PBEsol": 168, "r²SCAN": 163, "RPBE": 124}, "elastic_constants_in_PBEsol_GPa": {"C11": 210, "C12": 148, "C44": 93}}, "structure_in_PBEsol": {"point_group_within_0.04_Å": "m-3m", "in_words": "One Y has 12 Cu at 2.66 Å, and lies on a site of Cu, which in the perfect crystal has 12 neighbours at a mean 2.52 Å.", "nearest_atoms_Å": ["Y 0.00 0.00 0.00", "Cu 1.88 1.88 0.00", "Cu 1.88 0.00 1.88", "Cu 1.88 0.00 -1.88", "Cu -1.88 1.88 0.00", "Cu -1.88 -1.88 0.00", "Cu 0.00 -1.88 -1.88", "Cu -1.88 0.00 1.88", "Cu 0.00 1.88 1.88", "Cu 0.00 -1.88 1.88", "Cu 1.88 -1.88 0.00", "Cu -1.88 0.00 -1.88", "Cu 0.00 1.88 -1.88"]}, "Bader_charges_and_volumes_in_PBEsol": "Y +1.38 e and 12.8 Å³", "elastic_dipole_eV": {"PBEsol": [16.4, 16.4, 16.4, 0.0, 0.0, 0.0], "r²SCAN": [17.0, 17.0, 17.0, 0.0, 0.0, 0.0], "RPBE": [13.8, 13.8, 13.8, 0.0, 0.0, 0.0]}, "relaxation_volume_Å3": {"PBEsol": 15.6, "r²SCAN": 16.7, "RPBE": 17.9}, "slopes_of_the_formation_energy": {"meV_per_%_of_biaxial_strain": {"(1 1 1)": {"PBEsol": -209, "r²SCAN": -218, "RPBE": -181}}, "meV_per_%_of_strain_under_uniaxial_stress": {"[1 0 0]": {"PBEsol": -28, "r²SCAN": -29, "RPBE": -26}}}, "agreement_of_the_methods": "Each of the defect's volumes and slopes has 3 methods. Of the 3 that aren't close to zero, they agree on every sign, and their range is a median 13% of the largest size.", "series_in_PBEsol": {"hydrostatic_pressure": {"volume_change_%": [-1.5, 0.0, 1.5], "pressure_GPa": [2.62, 0.0, -2.42], "defect": {"change_in_formation_energy_meV": [250, 0, -242], "mean_distance_from_Y_to_its_12_nearest_Cu_Å": [2.646, 2.663, 2.679]}}, "biaxial_strain_on_(1 1 1)": {"strain_%": [-2.0, -1.0, 0.0, 1.0, 2.0], "stress_GPa": [-7.39, -3.45, 0.0, 3.0, 5.59], "volume_change_per_unit_strain": 1.28, "defect": {"change_in_formation_energy_meV": [416, 208, 0, -210, -423], "mean_distance_from_Y_to_its_12_nearest_Cu_Å": [2.636, 2.649, 2.663, 2.678, 2.693]}}, "uniaxial_stress_along_[1 0 0]": {"strain_%": [-1.0, 0.0, 1.0], "stress_GPa": [-0.84, 0.0, 0.92], "volume_change_per_unit_strain": 0.17, "defect": {"change_in_formation_energy_meV": [26, 0, -30], "mean_distance_from_Y_to_its_12_nearest_Cu_Å": [2.661, 2.663, 2.665]}}}, "run_times": ["PBEsol relaxation, in the DFT code (108 atoms): 120 s on 16 vCPUs (AMD EPYC).", "PBEsol relaxation and search for lower states of the perfect supercell, in the DFT code (108 atoms): 97 s on 16 vCPUs (AMD EPYC).", "PBEsol relaxation and search for lower states, in the DFT code (108 atoms): 210 s on 16 vCPUs (AMD EPYC).", "PBEsol relaxations and searches for lower states under strain of the perfect supercell, in the DFT code, 3 runs (108 atoms): 188 to 778 s each on 16 vCPUs (AMD EPYC).", "PBEsol relaxations and searches for lower states under strain, in the DFT code, 3 runs (108 atoms): 640 to 1,940 s each on 16 vCPUs (AMD EPYC).", "r²SCAN relaxation and search for lower states of the perfect supercell, in the DFT code (108 atoms): 186 s on 16 vCPUs (AMD EPYC).", "r²SCAN relaxation and search for lower states, in the DFT code (108 atoms): 457 s on 16 vCPUs (AMD EPYC).", "RPBE relaxation and search for lower states of the perfect supercell, in the DFT code (108 atoms): 114 s on 16 vCPUs (AMD EPYC).", "RPBE relaxation and search for lower states, in the DFT code (108 atoms): 376 s on 16 vCPUs (AMD EPYC)."]}